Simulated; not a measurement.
{"formula": "Ba2FeSnO6", "space_group": "Fm-3m", "property": "magnetic ground state among collinear orders", "method": {"name": "r²SCAN+U (U = 2.5 eV on Fe)", "program": "dft", "known_error": "On oxides and halides with a U in our tests, it told rightly whether a magnet has a net moment or is an antiferromagnet in 158 of 184, missed measured ordered moments by 0.3 μB on average, and gave an order to 10 of 11 that really have none. Its competing phases and elements may have used any of our builds. Put on one zero, their energies agreed within 0.13 meV per atom in nine of ten, but about one magnetic run in fifty ended in another state."}, "notes": ["The moments are spins alone, and a site's is that within a sphere whose radius is about 0.4 of its atom's shortest bond.", "The values with spin–orbit coupling rest on a further run, with no atom moved and the spins started along c. All the others leave it out.", "The polarisation is averaged over about 0.1 eV."], "caution": "Some of these results are doubtful; see the notes after them.", "structure": {"cell": {"a": 8.105}, "sites": [["Ba", "8c", 0.25, 0.25, 0.25], ["Fe", "4a", 0, 0, 0], ["Sn", "4b", 0.5, 0.5, 0.5], ["O", "24e", 0.2445, 0, 0]], "relaxed_in": "r²SCAN+U (U = 2.5 eV on Fe)", "starting_structure": "a calculated one from the Alexandria database"}, "values": {"magnetic_order": "ferromagnetic", "kind_of_order_is_decided_in_this_method": true, "net_moment_μB_per_formula_unit": 4.0, "magnetisation_T": 0.35, "site_moments_μB": {"Fe": 3.66}, "spin_polarisation_at_fermi_level_percent": 99, "whole_band_gap_of_the_insulating_spin_eV": 1.97, "with_spin_orbit": {"sizes_of_spin_moments_μB": {"Fe": 3.66}, "net_spin_moment_μB_per_formula_unit": 4.0}, "without_it_on_the_same_k_points": {"sizes_of_spin_moments_μB": {"Fe": 3.66}, "net_spin_moment_μB_per_formula_unit": 4.0}, "list_of_orders": [{"order": "parallel spins", "energy_meV_per_magnetic_atom": 0}, {"order": "spins opposed in 1/4 of the Fe–Fe pairs at 5.73 Å", "energy_meV_per_magnetic_atom": 24}, {"order": "spins opposed in half of the Fe–Fe pairs at 5.73 Å", "energy_meV_per_magnetic_atom": 50}, {"order": "spins opposed in 2/3 of the Fe–Fe pairs at 5.73 Å", "energy_meV_per_magnetic_atom": 113}]}, "ground_state": {"method": "r²SCAN+U", "program": "dft", "energy_above_hull_meV_per_atom": 57}, "notes_on_the_results": {"notes": ["By their coarse meshes of k-points, the list's energies can be several meV off.", "This is the lowest state found from nine collinear starts. The list's distances and energies, per Fe, are from rougher runs with fewer k-points, on the structure relaxed from parallel spins. With the two compared states relaxed and with the full k-points, the best other state of short period (spins opposed in half of the pairs at 5.73 Å) lies 47 meV per Fe higher. An order that turns over less often, as with two layers up and two down, or unevenly, as with one spin in four, lies closer to parallel spins, at +23 meV per Fe with the full k-points, but isn't counted as the best other state. The list leaves out the state without moments, which lies at +2879.", "The Fe ions lie on a symmetry axis and, by a rough count from the net moment, may have their d level partly filled. Uniform strains that split it led to no clearly lower state, but no run started from a Jahn–Teller distortion that alternates from ion to ion. So r²SCAN+U could have missed a gap that needs such a distortion, or an order of the orbitals or charges.", "The electrons with a U may settle in several states, and this is the lowest that a search found in this cell.", "It is a half-metal, with its gap in the minority spin.", "The crystal comes out as a metal with its U, which suits insulators: a U favours moments, and an order of charges or orbitals that would open a gap can be missed."]}}